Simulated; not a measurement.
{"formula": "Ba2HOBr", "space_group": "P3m1", "property": "lattice thermal conductivity", "of": {"temperature_K": 300}, "method": {"name": "the phonons' Boltzmann equation with three-phonon, four-phonon and isotope scattering, and wave-like tunnelling between branches, on forces from r²SCAN+rVV10", "program": "The DFT code, phono3py 4.13 and FourPhonon 1.3, with our own scripts for the force constants", "known_error": "In our test of r²SCAN near 300 K on 44 crystals that are bonded in three dimensions, it lay typically 13% above single crystals' measured values and 50% above polycrystals', and one in ten was off by a factor of 2. None of those was a metal or a magnet, or held hydrogen."}, "notes": ["The crystal is taken as perfectly ordered, and any mixing of its elements on one kind of site, as in a solid solution, would usually lower the conductivity, and greatly if their masses differ widely.", "The conductivity is a mean over directions, for the perfect lattice as it is at 0 K, whether or not that survives to this temperature.", "The force constants were fitted to the forces in 166 randomly displaced supercells, with Born charges found by perturbation theory with r²SCAN.", "The strongest bonds set the cubic forces' share, which says little of a loosely held atom.", "The carriers' medians are weighted by the heat that each mode carries, and that of the free path needn't be the product of the other two. These medians follow whichever modes still carry the heat, so more scattering can raise them.", "Branches are counted from the lowest at each wavevector.", "The phonons' mesh has 2,601 wavevectors, and a listed mode's share of the heat is that of all its equivalent wavevectors together. The modes nearest Γ also stand for the longer waves that the mesh misses, so their shares, and those of the lowest frequencies, depend on the mesh.", "Tunnelling between branches is in the conductivity, and is left out of the shares of the heat and of the medians.", "The grains' walls are taken to scatter every phonon. The values by axis within one grain include tunnelling.", "Hydrogen's zero-point motion is large, and its effect on the force constants is left out. In our test, r²SCAN gave LiH 1.5 times its measured conductivity, and NaH 3 times a pressed pellet's.", "An element's sites are numbered in the order in which the structure lists them.", "Wavevectors q are in the reciprocal axes of the conventional cell.", "The remaining notes are on the crystal's structure and ground state.", "The gap in r²SCAN+rVV10 is typically 20 to 30% too narrow, by our tests."], "structure": {"cell": {"a": 4.363, "c": 7.858}, "sites": [["Ba", "1a", 0, 0, 0], ["Ba", "1b", "1/3", "2/3", 0.4078], ["O", "1a", 0, 0, 0.3088], ["H", "1b", "1/3", "2/3", 0.0596], ["Br", "1c", "2/3", "1/3", 0.7128]], "relaxed_in": "r²SCAN+rVV10", "starting_structure": "a guess, made by putting other elements into another crystal's structure, and relaxing or resizing it with learned potentials"}, "values": {"conductivity_W_per_m_K": 4.2, "conductivity_by_axis_W_per_m_K": {"a": 4.7, "b": 4.7, "c": 3.2}, "isotopically_pure_conductivity_W_per_m_K": 4.2, "conductivity_in_100_nm_grains_W_per_m_K": 3.1, "conductivity_by_axis_within_one_100_nm_grain_W_per_m_K": {"a": 3.5, "b": 3.5, "c": 2.4}, "frequency_below_which_heat_is_carried_in_100_nm_grains_cm-1": {"50%": 56, "90%": 100}, "percent_of_heat_by_the_lowest_three_branches_in_100_nm_grains": 76, "lattice_thermal_diffusivity_mm2_per_s": 3.2, "isochoric_heat_capacity_MJ_per_m3_K": 1.32, "heat_carriers": {"median_free_path_nm": 26, "median_speed_km_per_s": 1.6, "median_lifetime_ps": 14, "percent_of_heat_capacity_that_carries_half_the_heat": 5.4}, "frequency_below_which_heat_is_carried_cm-1": {"50%": 52, "90%": 90}, "percent_of_heat_by_frequency_cm-1": {"0 to 20": 12, "20 to 40": 21, "40 to 60": 31, "60 to 80": 22, "80 to 100": 6, "100 to 120": 2, "120 to 140": 1, "over 140": 5}, "percent_of_heat_by_branch": {"1": 35, "2": 26, "3": 20, "4": 6, "5": 4, "6": 1, "7 to 15": 8}, "modes_that_carry_the_most_heat": [{"branch": 3, "at": "q = (1/17, 0, 0)", "equivalent_wavevectors": 6, "frequency_cm-1": 19, "speed_km_per_s": 3.7, "lifetime_ps": 44, "percent_of_heat": 2.1}, {"branch": 1, "at": "q = (1/17, 1/17, 0)", "equivalent_wavevectors": 6, "frequency_cm-1": 14, "speed_km_per_s": 1.6, "lifetime_ps": 280, "percent_of_heat": 1.8}, {"branch": 2, "at": "q = (0, 1/17, 1/9)", "equivalent_wavevectors": 6, "frequency_cm-1": 13, "speed_km_per_s": 2.0, "lifetime_ps": 120, "percent_of_heat": 1.4}, {"branch": 1, "at": "q = (1/17, 0, 0)", "equivalent_wavevectors": 6, "frequency_cm-1": 9, "speed_km_per_s": 1.9, "lifetime_ps": 80, "percent_of_heat": 1.0}, {"branch": 1, "at": "q = (1/17, 0, 1/9)", "equivalent_wavevectors": 6, "frequency_cm-1": 13, "speed_km_per_s": 2.0, "lifetime_ps": 81, "percent_of_heat": 1.0}, {"branch": 1, "at": "q = (0, 1/17, 1/9)", "equivalent_wavevectors": 6, "frequency_cm-1": 11, "speed_km_per_s": 1.6, "lifetime_ps": 130, "percent_of_heat": 0.9}, {"branch": 1, "at": "q = (1/17, 2/17, 1/9)", "equivalent_wavevectors": 12, "frequency_cm-1": 23, "speed_km_per_s": 1.6, "lifetime_ps": 78, "percent_of_heat": 0.9}, {"branch": 1, "at": "q = (0, 2/17, 1/9)", "equivalent_wavevectors": 6, "frequency_cm-1": 17, "speed_km_per_s": 1.5, "lifetime_ps": 160, "percent_of_heat": 0.8}], "heat_capacity_weighted_anharmonic_linewidth_percent_of_frequency": 2.1, "cubic_forces_at_classical_thermal_displacements_percent_of_harmonic": 21, "four_phonon_percent_of_heat_carrying_phonons_scattering": 11, "tunnelling_percent_of_conductivity": 2}, "ground_state": {"method": "r²SCAN+rVV10", "program": "dft", "energy_above_hull_meV_per_atom": 17, "magnetic_order": "none"}, "notes_on_the_results": {"notes": ["The conductivity would be 18% higher without four-phonon scattering, and 5% lower in the relaxation-time approximation.", "Our own correction for the longest sound waves, which phono3py's mesh samples poorly, gives 5% of the conductivity.", "By the fitted force constants, the lowest optical mode at Γ is 69 cm⁻¹, moving the atoms mostly perpendicular to c, with 84% of its kinetic energy on Ba (56% on Ba2 and 28% on Ba1) and 13% on Br; and the lowest mode of the waves that double the cell, at A, is 40 cm⁻¹, moving the atoms mostly perpendicular to c, with 93% of its kinetic energy on Ba (48% on Ba2 and 44% on Ba1). Under 40 cm⁻¹ the fit can be off by tens of cm⁻¹, and can hide a weak instability. A mode can be low because its atoms are heavy, so these shares needn't show which atom is held most loosely.", "A separate calculation of its harmonic spectrum, by frozen waves, found no imaginary mode at its own wavevectors."]}, "run_times": {"this_property": ["Drawing of randomly displaced supercells: 1 s on 4 vCPUs (AMD EPYC).", "r²SCAN+rVV10 single point, 120 runs: from 10 s (20 atoms, 2×2×2 k-mesh) to 29 s (30 atoms, 6 k-points) on 4 vCPUs (Intel Xeon), summing to 35 min.", "r²SCAN+rVV10 single point, 50 runs: from 4 s to 20 s (both of those: 30 atoms, 2×2×2 k-mesh) on 16 vCPUs, summing to 8.5 min.", "r²SCAN DFPT permittivity and Born charges with their ground state (5 atoms, 81 k-points, further k-points of its own for the field's response): 19 s on 4 vCPUs (Intel Xeon).", "phono3py and FourPhonon, phonon Boltzmann transport with three-phonon scattering and randomly sampled four-phonon processes, after a fit of force constants to given forces (5 atoms, 2,601 three-phonon q-points): 3.6 min on 16 vCPUs (AMD EPYC).", "Together these used 5.6 vCPU-hours."]}}